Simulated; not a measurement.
{"film": "amorphous In–Ga–Zn oxide (In:Ga:Zn = 2:3:1)", "defect": "one H in an oxygen vacancy", "method": "Plane-wave PAW DFT in VASP 6.6.1, with the potentials In_d, Ga_d_GW, Zn, O and H, at 450 eV, in a periodic amorphous cell of about 72 metal atoms, made self-consistent at the one k-point (¼, ¼, ¼). Each run begins with a rough one in PBEsol, which in a charged cell gives a BRMIX warning, as it starts from neutral atoms. Every run is a single point at a structure that r²SCAN relaxed in our DFT code, in a cell that a learned potential had quenched. A defect's structure is a minimum from a search about one site. It needn't be the lowest there, nor its charge the stable one. The cell has one defect for about 100 O, and a uniform background cancels any charge. Its O are matched to the perfect film's by the least movement, which also names any vacant site, and a distance from the defect is from the nearest of that site and its H. r²SCAN and LAK are meta-GGAs, and HSE06 is a screened hybrid. A quadrupole coupling, as NMR sees it, is C_Q = eQV_zz/h, where V_zz is the largest principal value in size of the electric field gradient at the nucleus, with the atoms at rest and no spin. η is that tensor's asymmetry, from 0 to 1, and near 1 the sign of C_Q means little. Q is 2.85783 for ²H, −25.58 for ¹⁷O, 772 for ¹¹⁵In, 107 for ⁷¹Ga and 122 for ⁶⁷Zn, in mb (Pyykkö, Mol. Phys. 116, 1328, 2018), the last good to 8%. The cores are frozen, so their polarisation is left out. The atoms described are any H, any hydroxyl's O, the nearest metal to any H on metal and, where electrons are trapped, the nearby metal or pair of metals whose spheres gain most s electrons in r²SCAN. Beside an H, those must also match the metals that hold the electrons in our DFT code. If that leaves no O or no metal, the most changed one is added, which is that within 4 Å whose 1s level the defect moves most, up or down. In, Ga and Zn count as bonded to O within 2.65, 2.35 and 2.5 Å, and to H within 2.45, 2.2 and 2.25, and H to O within 1.3.", "film's_making": "The film is modelled by 8 cubic, periodic and stoichiometric cells of 174 atoms, with no surface and no hydrogen of their own. A learned potential cooled each from a melt, at 10 K/ps from 1,900 to 700 K, at no pressure. r²SCAN relaxed the cells to zero pressure, though a cube keeps a shear stress of about 1 GPa, and aged them: it put a vacancy (neutral, and +2) or a proton at each O, or a hydride beside each metal atom, relaxed, undid that and relaxed again, and kept any form that was over 0.04 eV lower with no O–O or metal–metal bond. A wider search can still find lower ones. A sputtered or ALD film isn't made so, and its structure may differ.", "known_errors": "Against PySCF's r²SCAN with all electrons in 11 small molecules, the gradients at In, Ga and Zn were on average 10 to 12% too small with the usual potentials, and 2 to 4% with semicore ones, which free the next s and p shells. With either they were about 4% too small at O, and 3% too large at H. In four cells of amorphous InGaZnO₄, semicore potentials raised In's by 10%, Ga's by 9% and Zn's by 4%. No value here is corrected for that. In five defects' cells with the usual potentials, a cutoff of 600 eV or four k-points moved an element's in r²SCAN by under 1% on average. No larger cell was tried, and no second code has repeated a film.", "lab_check": "Against seven measured couplings of Zn, Ga and O in crystalline oxides and hydroxides, r²SCAN's median miss was 20%, which misses our bar of 15%, LAK's 20% and HSE06's 18%. r²SCAN's were 20 to 26% too small at three Ga, 43% at the one Zn, and up to 17% too large at three O. With semicore potentials, which we tried afterwards, its median miss was 18%. We found none at In or H, or in a film.", "series": "Quadrupole couplings: single H atoms in oxygen vacancies in amorphous In–Ga–Zn oxide (In:Ga:Zn = 2:3:1)", "cell": {"name": "cell 2, site 117", "atoms_with_no_defect": "In24 Ga36 Zn12 O102", "side_Å": 12.98, "film's_density_g/cm³": 5.81}, "charge": "+1", "hydrogen_is": "H on metal", "metals_about_the_vacant_site_in_the_perfect_film": "InGa2", "atoms_within_4_Å_of_the_defect_or_described_below,_by_their_numbers_in_this_cell,_xyz_in_Å": "the vacant site: 0.08 -0.20 -0.17; H 173: 0.00 0.00 0.00; Ga 45: -0.91 -0.10 1.32; In 7: -1.08 0.96 -1.65; O 85: -2.46 0.39 -0.01; O 129: 0.74 0.18 2.47; O 79: -0.10 2.61 -0.86; O 123: -1.46 -1.05 -2.29; Ga 29: -0.15 -2.40 -2.02; O 107: -1.53 -1.76 1.81; O 102: 2.07 0.84 -2.13; O 135: 2.88 -1.04 0.78; O 114: 1.61 -2.03 -2.10; O 96: -0.73 -3.19 -0.50; Ga 55: 2.91 -2.02 -0.78; O 104: -1.78 0.70 2.93; Ga 41: 2.23 -1.08 2.55; Zn 60: -3.26 -1.01 -1.28; Ga 46: 1.71 1.83 2.72; O 92: 1.27 -2.65 2.36; In 13: -0.44 -3.56 1.50; O 106: -0.31 1.29 -3.67; In 20: 1.80 2.90 -1.75; O 98: 1.06 3.27 1.81", "about_this_form": ["The film doesn't go back once this defect is undone, so its changes include a lasting rearrangement."], "nuclei": [{"nucleus": "²H of atom 173", "is": "an H on metal", "neighbours_(and_how_many_O_each_metal_has)": "Ga at 1.61 Å (4 O), In at 2.19 Å (5 O); nearest O at 2.49 and 2.59 Å", "C_Q_MHz": {"r²SCAN": 0.062, "LAK": 0.064, "HSE06": 0.063}, "η": {"r²SCAN": 0.3, "LAK": 0.31, "HSE06": 0.3}}, {"nucleus": "¹⁷O of atom 107", "is": "the most changed O within 4 Å", "neighbours_(and_how_many_O_each_metal_has)": "Ga at 1.84 Å (4 O), In at 2.04 Å (6 O), In at 2.13 Å (6 O)", "from_the_defect_Å": 2.95, "in_the_perfect_film": "Ga at 1.86 Å (5 O), In at 2.09 Å (6 O), Zn at 2.22 Å (4 O), In at 2.25 Å (6 O)", "moved_from_there_Å": 0.22, "in_the_perfect_film_in_r²SCAN": {"C_Q_MHz": 3.17, "η": 0.43}, "C_Q_MHz": {"r²SCAN": 5.44, "LAK": 5.06, "HSE06": 5.7}, "η": {"r²SCAN": 0.22, "LAK": 0.25, "HSE06": 0.19}}, {"nucleus": "⁷¹Ga of atom 45", "is": "the nearest metal to an H on metal", "neighbours": "O at 1.84, 2.00, 2.03 and 2.10 Å; H at 1.61 Å; nearest metal In at 3.08 Å", "from_the_defect_Å": 1.61, "in_the_perfect_film": "O at 1.84, 1.86, 1.99, 2.05 and 2.10 Å; nearest metal In at 3.05 Å", "moved_from_there_Å": 0.13, "in_the_perfect_film_in_r²SCAN": {"C_Q_MHz": -22.7, "η": 0.61}, "C_Q_MHz": {"r²SCAN": -27.9, "LAK": -27.9, "HSE06": -28.8}, "η": {"r²SCAN": 0.38, "LAK": 0.39, "HSE06": 0.38}}], "other_atoms_within_4_Å": {"columns": "the atom (and its neighbours), its distance from the defect in Å, C_Q in MHz in the perfect film in r²SCAN, the same here in r²SCAN, LAK and HSE06, and η here in r²SCAN", "rows": ["In 7 (5 O and 1 H, was 6 O) 2.19 219 -155 -155 -164 0.91", "O 85 (InGa2Zn) 2.49 3.01 2.74 2.60 2.84 0.35", "O 129 (InGa3) 2.59 2.14 2.02 1.96 2.03 0.15", "O 79 (In2Ga) 2.75 5.56 5.58 5.20 5.79 0.39", "O 123 (InGaZn2) 2.75 2.88 4.53 4.29 4.66 0.23", "Ga 29 (4 O) 2.89 19.5 -14.0 -14.1 -14.7 0.83", "O 102 (InGaZn) 2.98 4.72 4.24 4.02 4.36 0.46", "O 135 (Ga2Zn) 3.07 5.08 4.91 4.57 5.09 0.91", "O 114 (Ga2Zn) 3.07 6.43 5.78 5.43 5.95 0.55", "O 96 (InGa2) 3.12 6.44 6.45 6.10 6.63 0.41", "Ga 55 (4 O) 3.42 11.0 12.0 11.9 12.3 0.74", "O 104 (In2Ga2) 3.50 -2.88 -2.68 2.56 -2.76 0.95", "Ga 41 (5 O) 3.56 7.9 10.6 10.8 11.0 0.28", "Zn 60 (5 O, was 4 O) 3.62 15.4 -13.2 -13.4 -13.8 0.49", "Ga 46 (4 O) 3.69 -26.3 -25.7 -25.7 -26.9 0.60", "O 92 (InGa2) 3.72 5.09 4.87 4.51 5.10 0.43", "In 13 (6 O) 3.79 202 -222 -220 -233 0.33", "O 106 (In2GaZn) 3.82 2.12 1.70 1.58 1.80 0.51", "In 20 (5 O) 3.84 -124 -117 -114 -124 0.57", "O 98 (InGa2) 3.88 4.96 4.91 4.63 5.07 0.76"]}, "run_times": ["r²SCAN ground state, with core levels and field gradients, in VASP, 2 runs (174 atoms): 697 to 759 s each on 16 vCPUs (AMD EPYC).", "LAK ground state, with core levels and field gradients, in VASP (174 atoms): 993 s on 16 vCPUs (AMD EPYC).", "HSE06 ground state, with core levels and field gradients, in VASP (174 atoms): 3,854 s on 16 vCPUs (AMD EPYC)."]}